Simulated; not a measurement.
{"formula": "HfTiN", "space_group": "C2/m", "property": "plasma frequency and Fermi velocity", "method": {"name": "r²SCAN", "program": "The DFT code and BoltzTraP2 26.3.1", "known_error": "In our tests on 28 metals, its plasma frequencies missed the measured ones by 13% in the median and were mostly too high, most of all in the magnets Fe and FeSn, at 1.7 and 2.6 times the measured."}, "notes": ["BoltzTraP2 interpolated the bands from 770 irreducible k-points. The sums over the Fermi surface are at 300 K, without spin–orbit coupling. The plasma frequency is Drude's, unscreened. All electrons are taken to have one mean free path λ, which isn't calculated. Correlations that make electrons heavier are left out."], "structure": {"cell": {"a": 11.218, "b": 3.121, "c": 5.368, "beta": 116.99}, "sites": [["Hf", "4i", 0.1196, 0, 0.2989], ["Ti", "4i", 0.3637, 0, 0.1931], ["N", "4i", 0.2489, 0, 0.7574]], "relaxed_in": "r²SCAN", "starting_structure": "a calculated one from the Alexandria database"}, "values": {"plasma_frequency_eV": 3.28, "rms_fermi_velocity_1e5_m_per_s": 2.71, "resistivity_times_mean_free_path_1e-16_ohm_m2": 13.7, "lowest_plasma_frequency_eV": 2.56, "highest_plasma_frequency_eV": 3.61, "resistivity_times_mean_free_path_along_best_axis_1e-16_ohm_m2": 11.5, "resistivity_times_mean_free_path_along_worst_axis_1e-16_ohm_m2": 22.2}, "ground_state": {"method": "r²SCAN", "program": "dft", "energy_above_hull_meV_per_atom": 36, "magnetic_order": "none"}, "notes_on_the_results": {"notes": ["The plasma frequency is 3.61 eV along b, 3.57 at 2° from the normal to the bc plane and 2.56 at 2° from c, with a root mean square of 3.28. On their own k-mesh, these sums have 0.78 states per eV and atom at the Fermi level.", "The resistivity times λ is 11.5 × 10⁻¹⁶ Ω m² along b, 11.6 at 3° from the normal to the bc plane and 22.2 at 3° from c, with a harmonic mean of 13.7.", "The remaining notes are on the crystal's structure and ground state.", "Another structure of this formula, one from OQMD in space group Cmmm, lies 17 meV per atom below the crystal."]}, "run_times": {"this_property": ["r²SCAN single point with band energies (6 atoms, 512 k-points, bands at 257 k-points): 19 s on 4 vCPUs (AMD EPYC).", "r²SCAN single point with band energies, 2 runs (6 atoms, 512 k-points): 9 s (bands at 320 k-points) and 20 s (bands at 770 k-points) on 16 vCPUs (AMD EPYC).", "BoltzTraP2, band interpolation and Boltzmann transport, 2 runs (6 atoms): 3 s (3 bands, 257 irreducible k-points) and 6 s (4 bands, 770 irreducible k-points) on 4 vCPUs (AMD EPYC).", "Together these used 9.6 vCPU-minutes."]}}